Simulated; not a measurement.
{"formula": "Er(ClO4)3·H2O", "space_group": "P-1", "property": "band gap", "method": {"name": "HSE06, without phonons or spin–orbit coupling", "program": "our DFT code"}, "notes": ["HSE06's band edges were sought on its k-mesh, at points where the ground state's bands lie at or near their edges, and where its own levels pointed to a narrower gap. So a place that symmetry doesn't fix is usually taken from those bands, and is only rough.", "Real 4f levels can lie within the gap, and absorb light below it.", "Coordinates of k are in the reciprocal axes of the conventional cell.", "The remaining notes are on the crystal's structure and ground state.", "Er is calculated as trivalent, with its 4f electrons held in the core, so their moment and levels are left out. Its PAW file is pslibrary's, regenerated with an added f projector that was set by agreement with VASP."], "structure": {"cell": {"a": 6.668, "b": 8.047, "c": 9.441, "alpha": 76.76, "beta": 75.51, "gamma": 78.6}, "sites": [["Er", "2i", 0.1408, 0.1816, 0.1864], ["H", "2i", 0.1988, 0.4762, 0.301], ["H", "2i", 0.3321, 0.3135, 0.3772], ["Cl", "2i", 0.2086, 0.4114, 0.8044], ["Cl", "2i", 0.2793, 0.8336, 0.4866], ["Cl", "2i", 0.2953, 0.8208, 0.985], ["O", "2i", 0.0636, 0.5596, 0.8542], ["O", "2i", 0.1074, 0.3272, 0.7311], ["O", "2i", 0.1101, 0.8771, 0.9221], ["O", "2i", 0.1686, 0.8567, 0.6375], ["O", "2i", 0.201, 0.7057, 0.4433], ["O", "2i", 0.23, 0.3518, 0.3145], ["O", "2i", 0.2561, 0.2932, 0.9402], ["O", "2i", 0.2743, 0.9199, 0.1007], ["O", "2i", 0.2387, 1.0012, 0.3885], ["O", "2i", 0.3167, 0.6423, 0.0469], ["O", "2i", 0.397, 0.4668, 0.7154], ["O", "2i", 0.4984, 0.7965, 0.4825], ["O", "2i", 0.4739, 0.8631, 0.8667]], "relaxed_in": "r²SCAN", "starting_structure": "a calculated one from the Materials Project"}, "values": {"band_gap_eV": 7.67, "gap_type": "indirect, but nearly direct", "valence_top_at": "zone-boundary point k = (0.5, 0, 0)", "conduction_bottom_at": "near k = (−0.14, 0.02, 0.14)", "least_direct_gap_eV": 7.68, "least_direct_gap_at": "near k = (−0.22, 0.05, 0.13)"}, "ground_state": {"method": "r²SCAN", "program": "our DFT code", "energy_above_hull_meV_per_atom": 96, "band_gap_eV": 6.37, "magnetic_order_without_4f_moments": "none"}, "notes_on_the_results": {"on_the_method": {"known_error": "In our tests on 19 crystals other than halides to which it gave over 6 eV, HSE06 missed the measured gap, mostly an edge of absorption, by 0.65 eV on average, and was usually too narrow."}}, "run_times": {"this_property": ["Our DFT code, HSE06 single point with band energies (38 atoms, 12 k-points, bands at 8 k-points): 5.5 min on 16 vCPUs (AMD EPYC)."]}}